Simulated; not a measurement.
{"material": "amorphous Fe₆₀P₂₃Co₁₇", "nominal_atomic_percent": {"Co": 17.0, "Fe": 60.0, "P": 23.0}, "how_its_cells_were_made": "The learned potential PET-OMat-S 1.0 cooled 4 melts of about 100 atoms (starting temperature 1600 to 1700 K) at 18 to 19 K/ps, with its pressure corrected to DFT's, to 45% of their starting temperature, and then to 300 K in a few ps. VASP, in r²SCAN at one k-point, with collinear spin from a ferromagnetic start, then relaxed each glass's atoms and volume at 0 K. So fast a quench leaves more disorder than a real glass has, and the composition may really crystallise or unmix.", "cell": "Number 3 of 4. One cell's values scatter about the glass's.", "atoms_in_the_cell": {"Co": 17, "Fe": 60, "P": 23}, "structure": {"method": "A learned potential's quench, relaxed in r²SCAN by VASP.", "cubic_cell_side_angstrom": 10.498, "positions_angstrom": {"Co": [[9.7, 7.16, 3.71], [8.09, 7.06, 7.39], [7.33, 10.35, 2.09], [9.19, 4.85, 1.46], [0.21, 2.62, 8.0], [5.18, 5.03, 5.35], [7.28, 8.17, 3.59], [3.3, 7.12, 2.95], [0.64, 8.76, 4.73], [9.52, 2.83, 5.58], [10.39, 2.84, 2.43], [2.29, 1.8, 2.55], [7.25, 7.95, 1.29], [6.65, 8.75, 6.17], [4.09, 4.51, 0.06], [2.88, 2.46, 0.13], [2.93, 3.91, 6.03]], "Fe": [[1.12, 8.11, 2.38], [1.46, 6.27, 4.67], [5.11, 8.99, 2.39], [2.9, 8.54, 0.68], [5.68, 6.37, 2.99], [0.82, 5.55, 2.31], [1.19, 0.29, 1.06], [6.27, 1.77, 3.83], [6.24, 9.56, 10.29], [2.78, 9.7, 3.24], [4.02, 8.53, 7.05], [4.48, 4.19, 7.89], [7.3, 1.15, 9.3], [10.08, 6.8, 6.21], [1.97, 8.38, 8.63], [4.85, 2.74, 1.61], [7.5, 0.97, 6.28], [3.16, 6.21, 6.66], [3.0, 0.04, 9.14], [3.81, 0.34, 1.03], [8.31, 9.52, 7.86], [4.88, 2.31, 6.06], [1.09, 6.33, 10.41], [2.63, 4.08, 1.98], [1.97, 9.92, 6.46], [7.71, 2.37, 1.39], [5.82, 10.28, 7.88], [7.56, 6.31, 5.11], [6.54, 4.8, 1.3], [0.61, 0.48, 3.74], [7.17, 3.43, 5.53], [0.67, 3.68, 0.33], [9.89, 5.12, 8.65], [6.38, 3.47, 9.81], [9.78, 4.91, 4.34], [5.95, 7.55, 8.62], [0.73, 4.65, 6.54], [9.5, 7.19, 0.89], [7.84, 5.81, 9.81], [8.37, 3.27, 8.07], [10.21, 0.53, 6.14], [9.44, 9.23, 2.57], [10.01, 7.73, 8.84], [4.97, 10.41, 5.18], [3.97, 3.11, 3.92], [3.46, 6.51, 9.11], [4.99, 7.93, 4.63], [8.94, 9.81, 10.5], [6.75, 5.05, 7.54], [0.33, 10.26, 8.75], [5.07, 7.12, 0.71], [9.67, 1.73, 10.21], [2.74, 1.32, 5.07], [8.69, 1.25, 3.95], [2.73, 2.23, 7.77], [2.15, 4.28, 8.86], [8.15, 3.63, 3.33], [4.69, 1.77, 9.32], [1.39, 3.58, 4.09], [8.85, 9.08, 5.28]], "P": [[1.29, 6.28, 8.07], [2.73, 8.16, 5.04], [1.14, 2.4, 6.07], [2.98, 6.18, 1.03], [3.84, 0.47, 7.04], [7.87, 8.01, 9.59], [4.29, 8.71, 9.41], [5.93, 4.03, 3.45], [6.29, 2.62, 7.71], [0.65, 8.72, 0.11], [6.04, 1.07, 0.71], [9.42, 0.86, 1.75], [8.61, 3.66, 10.28], [3.36, 5.25, 4.13], [8.0, 6.23, 2.65], [4.24, 0.94, 3.26], [8.84, 4.86, 6.52], [7.0, 10.15, 4.3], [1.3, 1.64, 9.56], [5.63, 5.56, 9.53], [5.61, 6.79, 6.58], [9.13, 1.1, 8.08], [10.47, 8.89, 6.94]]}}, "density": {"method": "The volume that VASP's r²SCAN gave after the learned potential's quench.", "known_error": "Against 31 measured amorphous metals it was 3% high on average, and its root-mean-square error in a change was 9%.", "g_per_cm3": 7.27}}